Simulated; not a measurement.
{"series": "The Σ3 (441)/(225)[1-10] asymmetric tilt boundary in rock salt crystals", "what_changes": "the crystal", "about": "These values are gathered from the members' own records, and the series may have further members that aren't given here. A pair of members is compared in the methods that have both. The methods disagree on it if two put it in opposite orders, each by more than any stated margin, and it's otherwise too close to tell if one is within that margin. Signs are counted likewise. A percentage is null where the mean size is within the margin. Agreement between methods doesn't show that they're right.", "quantities": [{"quantity": "the boundary's energy, in J/m²", "methods_and_checks": [{"for": ["MgO"], "about": "DFT at 0 K in the DFT code, on the lowest form that a search with potentials found, but for any that was set aside. r²SCAN relaxed it, and HSE06 and PBEsol are single points, scaled to their own bulk volumes. The boundary has the crystal's own composition. The parted faces keep the boundary's repeat, or a small multiple of it, with no larger reconstruction, and may keep part of the boundary. A larger repeat or a further search may find a weaker cut. Too few measurements could be compared to pass or fail our energies of oxides' boundaries. The mean error of r²SCAN was 0.83 J/m² for 2 loosely measured polycrystals, MgO and Al₂O₃ (45% of their size). Two or three ordered boundaries stood for each."}, {"for": ["TiN"], "about": "DFT at 0 K in the DFT code, on the lowest form that a search with potentials found, but for any that was set aside. r²SCAN relaxed it, and PBEsol and RPBE are single points, scaled to their own bulk volumes. The boundary has the crystal's own composition. The parted faces keep the boundary's repeat, or a small multiple of it, with no larger reconstruction, and may keep part of the boundary. A larger repeat or a further search may find a weaker cut. Our energies of conducting compounds' boundaries have no lab check, as we found no usable measurement."}], "members": [{"member": "MgO", "r²SCAN": 1.773, "HSE06": 1.732, "PBEsol": 1.66}, {"member": "TiN", "r²SCAN": 1.471, "PBEsol": 1.553, "RPBE": 1.258}], "agreement": {"margin": 0.02, "all methods": {"on_each_member's_sign": {"agree": 2, "disagree": 0}, "on_each_pair's_order": {"agree": 1, "disagree": 0}}, "PBEsol against r²SCAN": {"on_each_member's_sign": {"agree": 2, "disagree": 0}, "on_each_pair's_order": {"agree": 1, "disagree": 0}, "mean_difference": -0.0155, "mean_absolute_difference_as_percent_of_the_mean_size": 6.0, "mean_absolute_difference_in_changes_between_members_as_percent_of_their_mean_size": 64.6}}}, {"quantity": "the work of separation, in J/m²", "methods_and_checks": [{"for": ["MgO"], "about": "DFT at 0 K in the DFT code, on the lowest form that a search with potentials found, but for any that was set aside. r²SCAN relaxed it, and HSE06 and PBEsol are single points, scaled to their own bulk volumes. The boundary has the crystal's own composition. The parted faces keep the boundary's repeat, or a small multiple of it, with no larger reconstruction, and may keep part of the boundary. A larger repeat or a further search may find a weaker cut. Too few measurements could be compared to pass or fail our energies of oxides' boundaries. The mean error of r²SCAN was 0.83 J/m² for 2 loosely measured polycrystals, MgO and Al₂O₃ (45% of their size). Two or three ordered boundaries stood for each."}, {"for": ["TiN"], "about": "DFT at 0 K in the DFT code, on the lowest form that a search with potentials found, but for any that was set aside. r²SCAN relaxed it, and PBEsol and RPBE are single points, scaled to their own bulk volumes. The boundary has the crystal's own composition. The parted faces keep the boundary's repeat, or a small multiple of it, with no larger reconstruction, and may keep part of the boundary. A larger repeat or a further search may find a weaker cut. Our energies of conducting compounds' boundaries have no lab check, as we found no usable measurement."}], "members": [{"member": "MgO", "r²SCAN": 2.87, "HSE06": 2.63, "PBEsol": 2.69}, {"member": "TiN", "r²SCAN": 4.16, "PBEsol": 4.29, "RPBE": 3.09}], "agreement": {"margin": 0.04, "all methods": {"on_each_member's_sign": {"agree": 2, "disagree": 0}, "on_each_pair's_order": {"agree": 1, "disagree": 0}}, "PBEsol against r²SCAN": {"on_each_member's_sign": {"agree": 2, "disagree": 0}, "on_each_pair's_order": {"agree": 1, "disagree": 0}, "mean_difference": -0.025, "mean_absolute_difference_as_percent_of_the_mean_size": 4.4, "mean_absolute_difference_in_changes_between_members_as_percent_of_their_mean_size": 24.0}}}, {"quantity": "the excess volume, in Å³/Å²", "methods_and_checks": [{"for": ["MgO"], "about": "DFT at 0 K in the DFT code, on the lowest form that a search with potentials found, but for any that was set aside. r²SCAN relaxed it, and HSE06 and PBEsol are single points, scaled to their own bulk volumes. The boundary has the crystal's own composition. The parted faces keep the boundary's repeat, or a small multiple of it, with no larger reconstruction, and may keep part of the boundary. A larger repeat or a further search may find a weaker cut. Too few measurements could be compared to pass or fail our energies of oxides' boundaries. The mean error of r²SCAN was 0.83 J/m² for 2 loosely measured polycrystals, MgO and Al₂O₃ (45% of their size). Two or three ordered boundaries stood for each."}, {"for": ["TiN"], "about": "DFT at 0 K in the DFT code, on the lowest form that a search with potentials found, but for any that was set aside. r²SCAN relaxed it, and PBEsol and RPBE are single points, scaled to their own bulk volumes. The boundary has the crystal's own composition. The parted faces keep the boundary's repeat, or a small multiple of it, with no larger reconstruction, and may keep part of the boundary. A larger repeat or a further search may find a weaker cut. Our energies of conducting compounds' boundaries have no lab check, as we found no usable measurement."}], "members": [{"member": "MgO", "r²SCAN": 0.36}, {"member": "TiN", "r²SCAN": 0.36}]}]}